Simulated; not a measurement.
{"formula": "C9H6BrNO2", "space_group": "P2_1/c", "property": "relaxed structure and formation energy", "method": {"name": "r²SCAN+rVV10", "program": "dft", "known_error": "On molecular and organic crystals with hydrogen in our tests, none with a Hubbard U, it put 14 formation energies 0.1 eV per atom below their measured enthalpies, and made volumes 5% too small, on average. Its competing phases and elements may have used any of our builds. Put on one zero, their energies agreed within 0.13 meV per atom in nine of ten, but about one magnetic run in fifty ended in another state."}, "notes": ["DFT took every step of the relaxation. No distortion of lower symmetry was looked for, except any that an order of spins or orbitals brings, so the crystal may be unstable against one.", "The hull is built from a list of measured and predicted phases of these elements, in the same method. Most of those were relaxed by a learned potential and then loosely by DFT, which in a few left the potential's cell as it was.", "The formation energy leaves out zero-point energy, which matters with so much hydrogen, and in our tests those of compounds rich in N–H bonds lay 0.06 to 0.19 eV per atom below their measured enthalpies.", "The cohesive energy is relative to free atoms, and not to free molecules.", "An organic compound can lie far above the hull and still keep, since its bonds change only over high barriers.", "The groups are judged by their atoms' distances, and leave out bonds to metals.", "A label such as C1 counts that element's sites, in the structure's order.", "The formation energy is relative to graphite, H₂ molecules, O₂ molecules, N₂ molecules and solid Br₂.", "Our list of phases has no other structure of this formula, so none was compared.", "In a crystal of molecules, the gap in r²SCAN+rVV10 was typically 35 to 45% narrower than by G₀W₀ in our tests."], "caution": "Some of these results are doubtful; see the notes after them.", "values": {"formation_energy_eV_per_atom": -0.229, "energy_above_hull_meV_per_atom": 238, "cohesive_energy_eV_per_atom": 5.25, "band_gap_eV": 3.16, "gap_is_direct": false, "least_direct_gap_eV": 3.18, "density_g_per_cm3": 1.9, "volume_Å3_per_atom": 11.05, "magnetic_order": "none", "covalent_groups_of_non_metals_per_formula_unit": {"C9H6BrNO2": 1}, "dimensions_of_bonding": 0, "is_polar": false, "nearest_neighbours_Å": {"H–O": 1.01, "H–N": 1.02, "C–H": 1.08, "C–O": 1.25, "C–N": 1.35, "C–C": 1.38, "C–Br": 1.9}, "neighbours": {"C1": "2 O at 1.25 and 1.32 Å and 1 C at 1.43 Å", "C2": "1 H at 1.08 Å, 1 N at 1.35 Å and 1 C at 1.39 Å (N–C–C 110°)", "C3 and C4": "3 C at 1.39 to 1.44 Å", "C5": "1 N at 1.38 Å and 2 C at 1.39 and 1.41 Å", "C6, C7 and C8": "1 H at 1.08 Å and 2 C at 1.38 to 1.40 Å (C–C–C 116 to 120°)", "C9": "2 C at 1.38 and 1.40 Å (123° apart) and 1 Br at 1.90 Å", "H1": "1 O at 1.01 Å, facing 1 O at 1.57 Å (O–H···O 172°)", "H2, H4, H5 and H6": "1 C at 1.08 Å", "H3": "1 N at 1.02 Å, facing 1 O at 1.87 Å (N–H···O 158°)", "O1": "1 C at 1.25 Å", "O2": "1 H at 1.01 Å and 1 C at 1.32 Å", "N": "1 H at 1.02 Å and 2 C at 1.35 and 1.38 Å (C–N–C 110°)", "Br": "1 C at 1.90 Å"}, "lowest_mixture_of_other_formulas": [{"formula": "C", "share_of_atoms": 0.447}, {"formula": "NH4Br", "space_group": "P-43m", "share_of_atoms": 0.316, "formation_energy_eV_per_atom": -0.6, "structure_is_from": "the Materials Project"}, {"formula": "H2O", "space_group": "R-3", "share_of_atoms": 0.158, "formation_energy_eV_per_atom": -1.067, "structure_is_from": "the Materials Project"}, {"formula": "CO2", "space_group": "Pa-3", "share_of_atoms": 0.079, "formation_energy_eV_per_atom": -1.384, "structure_is_from": "the Materials Project"}], "energy_above_that_mixture_meV_per_atom": 238}, "structure": {"cell": {"a": 6.938, "b": 11.59, "c": 11.146, "beta": 110.43}, "sites": [["C", "4e", 0.093, 0.0483, 0.1746], ["C", "4e", 0.1319, 0.1957, 0.3425], ["C", "4e", 0.1481, 0.083, 0.3056], ["C", "4e", 0.2167, 0.0145, 0.4205], ["C", "4e", 0.2411, 0.0925, 0.5224], ["C", "4e", 0.2562, 0.6024, 0.9487], ["C", "4e", 0.3059, 0.0589, 0.65], ["C", "4e", 0.3166, 0.6385, 0.0751], ["C", "4e", 0.3412, 0.5578, 0.1727], ["H", "4e", 0.0577, 0.5792, 0.5604], ["H", "4e", 0.0765, 0.229, 0.7838], ["H", "4e", 0.1709, 0.2291, 0.0217], ["H", "4e", 0.2405, 0.6649, 0.8737], ["H", "4e", 0.3277, 0.1202, 0.7268], ["H", "4e", 0.345, 0.7291, 0.0987], ["O", "4e", 0.0344, 0.1179, 0.0836], ["O", "4e", 0.1054, 0.5635, 0.6557], ["N", "4e", 0.1896, 0.2012, 0.4712], ["Br", "4e", 0.4266, 0.61, 0.3453]], "relaxed_in": "r²SCAN+rVV10", "before_relaxation": {"source": "a measured one from the Crystallography Open Database", "space_group": "P2_1/c", "cell": {"a": 7.223, "b": 11.874, "c": 11.157, "beta": 109.54}, "sites": [["C", "4e", 0.0926, 0.0477, 0.1769], ["C", "4e", 0.1357, 0.1912, 0.3461], ["C", "4e", 0.1483, 0.0824, 0.3078], ["C", "4e", 0.2174, 0.0144, 0.4235], ["C", "4e", 0.2418, 0.0896, 0.5244], ["C", "4e", 0.2541, 0.5996, 0.9505], ["C", "4e", 0.3069, 0.0551, 0.6519], ["C", "4e", 0.3146, 0.6337, 0.0749], ["C", "4e", 0.3411, 0.5574, 0.1735], ["H", "4e", 0.048, 0.573, 0.564], ["H", "4e", 0.0939, 0.2475, 0.7918], ["H", "4e", 0.1987, 0.2437, 0.0187], ["H", "4e", 0.2379, 0.6516, 0.8854], ["H", "4e", 0.3257, 0.1061, 0.7182], ["H", "4e", 0.3384, 0.7098, 0.0937], ["O", "4e", 0.0424, 0.1167, 0.086], ["O", "4e", 0.0946, 0.5611, 0.6556], ["N", "4e", 0.1933, 0.1961, 0.4748], ["Br", "4e", 0.4248, 0.611, 0.3446]]}}, "measured": ["Measured at an unlisted temperature: a = 7.223 Å, b = 11.874 Å, c = 11.157 Å and β = 109.54° (Zhao and Wang, Acta Crystallographica E, 2012; COD 2234083). The relaxed volume is 6.9% smaller. In the measured cell, the relaxed fractional coordinates put every atom but H within 0.09 Å of its measured place, and every H within 0.28 Å. A measured place of H is often rough, above all where it was found with X-rays, which hardly see H and put it too near the atom that it is bonded to."], "notes_on_the_results": {"notes": ["Its volume ends 7% smaller than in the measured structure from which it began. The calculation leaves out thermal and zero-point expansion.", "The strongest bonds, judged by their lengths, form separate C₉H₆O₂NBr groups, and the shortest contact between those is H–O at 1.57 Å. Between atoms other than H it is O–O at 2.58 Å.", "Started from a learned potential's guess instead, DFT ends with 64 of the 76 atoms over 0.15 Å from the places that are given, by up to 0.75 Å for H, in a cell that is strained by up to 20%. That is 22 meV lower for all 76 atoms together, though on another k-mesh.", "No moments survive from a start with parallel spins.", "The band gap is indirect, from a point near k = (0, 0, 0.33) to Γ. At their nearest, the two edges' k-points lie 0.20 Å⁻¹ apart. The least direct gap lies at Γ. Here k is in the reciprocal axes of the conventional cell."]}, "run_times": {"relaxation_and_ground_state": ["The learned potential PET-MAD, first guess at the structure, which DFT may not use (76 atoms): 52 s on 4 vCPUs (AMD EPYC).", "r²SCAN+rVV10 single point, 2 runs (76 atoms, 12 k-points, spin-polarised): 23 to 24 s each on 16 vCPUs (Intel Xeon).", "r²SCAN+rVV10 relaxation, 7 runs (76 atoms): from 21 s (12 k-points, 2 steps) to 63 s (12 k-points, 14 steps) on 16 vCPUs (Intel Xeon), summing to 4.0 min.", "r²SCAN+rVV10 single point with band energies, 2 runs (76 atoms, 12 k-points): 24 s (bands at 39 k-points) and 37 s (bands at 55 k-points) on 16 vCPUs (Intel Xeon).", "Together these used 96 vCPU-minutes."]}}